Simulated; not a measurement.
{"formula": "Y5Rh2Sn", "space_group": "I4/mcm", "property": "relaxed structure and formation energy", "method": {"name": "r²SCAN", "program": "dft", "known_error": "On alloys and other crystals with few anions or none in our tests, it missed measured formation enthalpies by 0.05 eV per atom and volumes by 1.5% on average. Its competing phases and elements may have used any of our builds. Put on one zero, their energies agreed within 0.13 meV per atom in nine of ten, but about one magnetic run in fifty ended in another state."}, "notes": ["A learned potential took the relaxation's first steps, and DFT finished it. No distortion of lower symmetry was looked for, except any that an order of spins or orbitals brings, so the crystal may be unstable against one.", "The values with spin–orbit coupling rest on a further run, with no atom moved. All the others leave it out.", "The hull is built from a list of measured and predicted phases of these elements, in the same method. Most of those were relaxed by a learned potential and then loosely by DFT, which in a few left the potential's cell as it was.", "In our tests the cohesive energies of 22 transition metals missed by 0.4 eV per atom on average, and a compound carries its elements' errors in proportion.", "The states at the Fermi level are averaged over about 0.1 eV.", "A label such as Y1 counts that element's sites, in the structure's order.", "The formation energy is relative to hcp Y (ferromagnetic in r²SCAN, unlike the real metal; the moments lower that metal by about 40 meV per Y atom), fcc Rh and grey Sn.", "Our list of phases has no other structure of this formula, so none was compared.", "r²SCAN puts grey tin, the reference for Sn, about 0.1 eV per atom too far below white tin, the metal (against the real difference in Mehl et al., arXiv:2010.07168). So a metal's formation energy can be about 0.1 eV too high for each Sn atom, as our fit to measured intermetallics also finds, with a wide scatter. That changes its energy above the hull only where elemental Sn is a competing phase."], "values": {"formation_energy_eV_per_atom": -0.747, "energy_above_hull_meV_per_atom": 33, "cohesive_energy_eV_per_atom": 5.09, "band_gap_eV": 0.0, "states_at_fermi_level_per_eV_per_atom": 0.91, "unenhanced_sommerfeld_coefficient_mJ_per_K2_per_mol_of_atoms": 2.16, "density_g_per_cm3": 6.29, "volume_Å3_per_atom": 25.38, "magnetic_order": "none", "formation_energy_with_spin_orbit_eV_per_atom": -0.746, "band_gap_with_spin_orbit_eV": 0.0, "states_at_fermi_level_with_spin_orbit_per_eV_per_atom": 0.92, "dimensions_of_bonding": 3, "is_polar": false, "nearest_neighbours_Å": {"Y–Rh": 2.89, "Y–Sn": 3.3}, "neighbours": {"Y1": "4 Rh at 3.01 Å, 2 Sn at 3.36 Å and 8 Y at 3.45 Å", "Y2": "3 Rh (1 at 2.89 and 2 at 2.95 Å), 2 Sn at 3.30 Å and 5 Y at 3.45 to 3.67 Å", "Rh": "8 Y (2 at 2.89, 4 at 2.95 and 2 at 3.01 Å) and 1 Rh at 3.05 Å", "Sn": "10 Y (8 at 3.30 and 2 at 3.36 Å)"}, "lowest_mixture_of_other_formulas": [{"formula": "Y5Rh3", "space_group": "P4/ncc", "share_of_atoms": 0.667, "formation_energy_eV_per_atom": -0.737, "structure_is_by_analogy": true}, {"formula": "Y5Sn3", "space_group": "P6_3/mcm", "share_of_atoms": 0.333, "formation_energy_eV_per_atom": -0.866, "structure_is_from": "the Materials Project"}], "energy_above_that_mixture_meV_per_atom": 33}, "structure": {"cell": {"a": 7.771, "c": 13.45}, "sites": [["Y", "4c", 0, 0, 0], ["Y", "16l", 0.1583, 0.6583, 0.136], ["Rh", "8h", 0.3614, 0.8614, 0], ["Sn", "4a", 0, 0, 0.25]], "relaxed_in": "r²SCAN", "before_relaxation": {"source": "a calculated one from the Alexandria database", "space_group": "I4/mcm", "cell": {"a": 7.789, "c": 13.492}, "sites": [["Y", "4c", 0, 0, 0], ["Y", "16l", 0.1585, 0.6585, 0.1369], ["Rh", "8h", 0.3617, 0.8617, 0], ["Sn", "4a", 0, 0, 0.25]]}}, "notes_on_the_results": {"notes": ["The relaxed crystal is itself among the listed phases, one from Alexandria.", "No lower state came from starting with parallel or opposed spins."]}, "run_times": {"relaxation_and_ground_state": ["The learned potential PET-MAD, first guess at the structure, which DFT may not use (16 atoms): 10 s on 4 vCPUs (Intel Xeon).", "r²SCAN single point, 3 runs (16 atoms): from 14 s (5×5×5 k-mesh, light settings) to 29 s (3×3×3 k-mesh, spin-polarised) on 4 vCPUs (AMD EPYC), summing to 68 s.", "r²SCAN single point, 14 runs (16 atoms, 5×5×5 k-mesh, spin-polarised, light settings): 13 to 55 s each on 16 vCPUs (AMD EPYC), summing to 6.2 min.", "r²SCAN relaxation (16 atoms, 5×5×5 k-mesh, 5 steps): 14 s on 16 vCPUs (AMD EPYC).", "r²SCAN single point with band energies (16 atoms, 5×5×5 k-mesh, bands at 70 k-points): 17 s on 16 vCPUs (AMD EPYC).", "r²SCAN single point with density of states (16 atoms, 75 k-points, 600-point k-mesh for the density of states): 15 s on 16 vCPUs (AMD EPYC).", "r²SCAN+SOC single point with density of states (16 atoms, 75 k-points, 600-point k-mesh for the density of states): 41 s on 16 vCPUs (AMD EPYC).", "Together these used 2.1 vCPU-hours."]}}